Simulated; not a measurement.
{"formula": "Li2SrGeS4", "space_group": "I-42m", "property": "core-level shift in X-ray photoemission", "of": {"line": "Ge 3d", "reference": "germanium, in space group 227"}, "method": {"name": "r²SCAN without spin–orbit coupling, with a core electron taken out of one atom in a supercell of 32 atoms, and the valence electrons relaxed (ΔSCF). Our own script subtracts the reference crystal's result", "program": "VASP 6.6.1, with our DFT code and pydefect 0.10.1 for a charged supercell's images", "known_error": "In our tests on 31 lines of mostly covalent crystals with a gap and no oxygen or halogen, it missed the measured shifts by 0.3 eV on average, usually too high, and by about 0.9 in diamond, AlN and ZnS, while in ionic oxides most shifts were about 1 eV too high."}, "notes": ["The hole leaves the supercell charged. The screening part includes a correction of +0.52 eV for its periodic images, with the electrons' permittivity of 4.5 to 4.6 that our DFT code gives in r²SCAN.", "Counted from the valence band's top, as the known error's measurements of such crystals are too, a shift tells as much of that top as of the atom's charge. Counted from the Fermi level, as most spectra are, the line would lie higher by up to that top's real distance from the conduction band. The top is r²SCAN's, whose error differs between kinds of state, so a small shift between two crystals with unlike tops may be the functional's.", "The reference is counted from its valence band's top, so the shift is higher than it would be from its Fermi level, by up to its gap. The reference's hole is corrected for its periodic images, and that is subtracted with it.", "A positive shift is a higher binding energy than the reference's. The initial-state part is from the level's depth in the ground state, and the screening part is positive where the hole is screened less well than in the reference. Satellites, vibrations and surfaces are left out.", "The level's depth is from the crystal's own cell, and the screening part from two runs of the supercell with the same settings, with the hole and without. There the hole's atom is a species of its own, and the others may have softer PAW files.", "The reference was calculated at its measured structure.", "The remaining notes are on the crystal's structure and ground state.", "The gap in r²SCAN is typically 20 to 30% too narrow, by our tests."], "values": {"binding_energy_from_the_valence_band_top_eV": 29.55, "binding_energy_shift_eV": 0.19, "initial_state_part_eV": -0.46, "screening_part_eV": 0.66, "counted_from": "the valence band's top", "reference_counted_from": "the valence band's top"}, "structure": {"cell": {"a": 6.56, "c": 7.822}, "sites": [["Li", "4d", 0, 0.5, 0.25], ["Sr", "2a", 0, 0, 0], ["Ge", "2b", 0, 0, 0.5], ["S", "8i", 0.1959, 0.1959, 0.3379]], "relaxed_in": "r²SCAN", "starting_structure": "a measured one from the Crystallography Open Database"}, "ground_state": {"method": "r²SCAN", "program": "our DFT code", "energy_above_hull_meV_per_atom": 0, "magnetic_order": "none"}, "run_times": {"this_property": ["Our DFT code, r²SCAN DFPT permittivity and Born charges with their ground state (8 atoms, 5×5×5 k-mesh, 5×5×5 k-mesh for the density and further k-points of its own for the field's response): 7 s on 16 vCPUs (AMD EPYC).", "Our DFT code, r²SCAN DFPT permittivity and Born charges with their ground state (2 atoms, 9×9×9 k-mesh, 9×9×9 k-mesh for the density and further k-points of its own for the field's response): 6 s on 4 vCPUs (AMD EPYC).", "pydefect, image-charge correction, 2 runs: 1 to 3 s each on 4 vCPUs (AMD EPYC).", "Its runs, timed or not, include those on its reference."]}}